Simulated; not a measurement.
{"formula": "C14H10Cl2O2", "space_group": "P-1", "property": "relaxed structure and formation energy", "method": {"name": "r²SCAN+rVV10", "program": "dft", "known_error": "On molecular and organic crystals with hydrogen in our tests, none with a Hubbard U, it put 14 formation energies 0.1 eV per atom below their measured enthalpies, and made volumes 5% too small, on average. Its competing phases and elements may have used any of our builds. Put on one zero, their energies agreed within 0.13 meV per atom in nine of ten, but about one magnetic run in fifty ended in another state."}, "notes": ["The hull is built from a list of measured and predicted phases of these elements, in the same method. Most of those were relaxed by a learned potential and then loosely by DFT, which in a few left the potential's cell as it was.", "The formation energy leaves out zero-point energy, which matters with so much hydrogen.", "The cohesive energy is relative to free atoms, and not to free molecules.", "An organic compound can lie far above the hull and still keep, since its bonds change only over high barriers.", "The groups are judged by their atoms' distances, and leave out bonds to metals.", "A label such as C1 counts that element's sites, in the structure's order.", "The formation energy is relative to graphite, H₂ molecules, O₂ molecules and Cl₂ molecules.", "Our list of phases has no other structure of this formula, so none was compared.", "In a crystal of molecules, the gap in r²SCAN+rVV10 was typically 35 to 45% narrower than by G₀W₀ in our tests."], "values": {"formation_energy_eV_per_atom": -0.168, "energy_above_hull_meV_per_atom": 224, "cohesive_energy_eV_per_atom": 5.15, "band_gap_eV": 3.7, "gap_is_direct": false, "least_direct_gap_eV": 3.72, "density_g_per_cm3": 1.64, "volume_Å3_per_atom": 10.18, "magnetic_order": "none", "covalent_groups_of_non_metals_per_formula_unit": {"C14H10Cl2O2": 1}, "dimensions_of_bonding": 0, "is_polar": false, "nearest_neighbours_Å": {"H–O": 0.98, "C–H": 1.08, "C–C": 1.39, "C–Cl": 1.74}, "neighbours": {"C1, C2, C9 and C10": "3 C at 1.39 to 1.51 Å", "C3, C5, C8, C11, C12 and C14": "1 H at 1.08 to 1.09 Å and 2 C at 1.39 Å (C–C–C 119 to 120°)", "C4 and C7": "2 C at 1.39 Å (122° apart) and 1 Cl at 1.74 Å", "C6 and C13": "1 H at 1.09 Å, 1 O at 1.46 Å and 2 C at 1.50 to 1.51 Å", "H1, H3, H4, H5, H7, H8, H9 and H10": "1 C at 1.08 to 1.09 Å", "H2 and H6": "1 O at 0.98 Å, facing 1 O at 1.83 to 1.96 Å (O–H···O 150 to 165°)", "O1 and O2": "1 H at 0.98 Å and 1 C at 1.46 Å", "Cl1 and Cl2": "1 C at 1.74 Å"}, "lowest_mixture_of_other_formulas": [{"formula": "C", "share_of_atoms": 0.464}, {"formula": "(H3O)Cl", "space_group": "R3m", "share_of_atoms": 0.357, "formation_energy_eV_per_atom": -0.969, "structure_is_from": "the Materials Project"}, {"formula": "CH4", "space_group": "I-43m", "share_of_atoms": 0.179, "formation_energy_eV_per_atom": -0.258, "structure_is_from": "the Materials Project"}], "energy_above_that_mixture_meV_per_atom": 224}, "structure": {"cell": {"a": 7.103, "b": 7.721, "c": 10.701, "alpha": 94.88, "beta": 102.61, "gamma": 91.3}, "sites": [["C", "2i", 0.0094, 0.1669, 0.2084], ["C", "2i", 0.0359, 0.1044, 0.6901], ["C", "2i", 0.0246, 0.4704, 0.1655], ["C", "2i", 0.0234, 0.7989, 0.4145], ["C", "2i", 0.1078, 0.2998, 0.5389], ["C", "2i", 0.1008, 0.0037, 0.2558], ["C", "2i", 0.113, 0.3234, 0.2128], ["C", "2i", 0.1716, 0.5394, 0.8903], ["C", "2i", 0.1877, 0.8402, 0.8497], ["C", "2i", 0.2327, 0.1125, 0.7494], ["C", "2i", 0.2779, 0.6951, 0.899], ["C", "2i", 0.3018, 0.3053, 0.5993], ["C", "2i", 0.2926, 0.0147, 0.866], ["C", "2i", 0.365, 0.2123, 0.7052], ["H", "2i", 0.0569, 0.3718, 0.4565], ["H", "2i", 0.0388, 0.8623, 0.0908], ["H", "2i", 0.1102, 0.5899, 0.1713], ["H", "2i", 0.234, 0.0356, 0.3274], ["H", "2i", 0.2395, 0.425, 0.9285], ["H", "2i", 0.2362, 0.0457, 0.0407], ["H", "2i", 0.4035, 0.383, 0.5633], ["H", "2i", 0.4308, 0.7049, 0.9437], ["H", "2i", 0.4489, -0.0004, 0.887], ["H", "2i", 0.5167, 0.2163, 0.7529], ["O", "2i", 0.16, 0.9028, 0.1503], ["O", "2i", 0.2407, 0.1206, 0.9715], ["Cl", "2i", 0.2662, 0.7964, 0.4899], ["Cl", "2i", 0.361, 0.3381, 0.2758]], "relaxed_in": "r²SCAN+rVV10", "before_relaxation": {"source": "a measured one from the Crystallography Open Database", "space_group": "P-1", "cell": {"a": 7.255, "b": 7.87, "c": 10.954, "alpha": 93.77, "beta": 103.56, "gamma": 92.37}, "sites": [["C", "2i", 0.0165, 0.1661, 0.2069], ["C", "2i", 0.024, 0.101, 0.6903], ["C", "2i", 0.0257, 0.4652, 0.1671], ["C", "2i", 0.0376, 0.8063, 0.414], ["C", "2i", 0.088, 0.2921, 0.5386], ["C", "2i", 0.1085, 0.0073, 0.2548], ["C", "2i", 0.1158, 0.3223, 0.2118], ["C", "2i", 0.1667, 0.5472, 0.8859], ["C", "2i", 0.1782, 0.8432, 0.8485], ["C", "2i", 0.2174, 0.1116, 0.7465], ["C", "2i", 0.2699, 0.7011, 0.8952], ["C", "2i", 0.2781, 0.3, 0.5965], ["C", "2i", 0.2816, 0.0153, 0.8614], ["C", "2i", 0.3458, 0.2109, 0.7005], ["H", "2i", 0.0441, 0.3521, 0.4682], ["H", "2i", 0.066, 0.876, 0.096], ["H", "2i", 0.0947, 0.5689, 0.1728], ["H", "2i", 0.219, 0.033, 0.313], ["H", "2i", 0.2277, 0.4513, 0.9158], ["H", "2i", 0.248, 0.054, 0.023], ["H", "2i", 0.3626, 0.3666, 0.565], ["H", "2i", 0.3994, 0.7094, 0.9322], ["H", "2i", 0.415, 0.009, 0.876], ["H", "2i", 0.4747, 0.217, 0.7393], ["O", "2i", 0.1595, 0.9067, 0.1533], ["O", "2i", 0.2459, 0.1181, 0.9672], ["Cl", "2i", 0.2781, 0.8075, 0.4871], ["Cl", "2i", 0.3604, 0.3415, 0.2746]]}}, "measured": ["Measured at an unlisted temperature: a = 7.255 Å, b = 7.870 Å, c = 10.954 Å, α = 93.77°, β = 103.56° and γ = 92.37° (Forensi et al., Tetrahedron, 2020; COD 1566145). The relaxed volume is 5.9% smaller. In the measured cell, the relaxed fractional coordinates put every atom but H within 0.17 Å of its measured place, and every H within 0.33 Å. A measured place of H is often rough, above all where it was found with X-rays, which hardly see H and put it too near the atom that it is bonded to."], "notes_on_the_results": {"notes": ["DFT reaches this structure both by itself and after a learned potential has taken the relaxation's first steps. No distortion of lower symmetry was looked for, except any that an order of spins or orbitals brings, so the crystal may be unstable against one.", "Its volume ends 6% smaller than in the measured structure from which it began. The calculation leaves out thermal and zero-point expansion.", "The strongest bonds, judged by their lengths, form separate C₁₄H₁₀O₂Cl₂ groups, and the shortest contact between those is H–O at 1.83 Å. Between atoms other than H it is O–O at 2.79 Å.", "No moments survive from a start with parallel spins.", "The band gap is indirect, from the zone-boundary point k = (0, 0, 0.5) to a point near k = (−0.17, 0.3, 0.11). The least direct gap lies at a point near k = (−0.06, 0.26, 0.1). Here k is in the reciprocal axes of the conventional cell."]}, "run_times": {"relaxation_and_ground_state": ["The learned potential PET-MAD, first guess at the structure, which DFT may not use (56 atoms): 39 s on 4 vCPUs (AMD EPYC).", "r²SCAN+rVV10 single point, 2 runs (56 atoms, 18 k-points, spin-polarised): 15 to 16 s each on 16 vCPUs (AMD EPYC).", "r²SCAN+rVV10 relaxation, 6 runs (56 atoms): from 10 s (18 k-points, 2 steps) to 39 s (18 k-points, 15 steps) on 16 vCPUs (AMD EPYC), summing to 2.3 min.", "r²SCAN+rVV10 single point with band energies, 3 runs (56 atoms, 18 k-points): from 10 s (bands at 15 k-points) to 32 s (bands at 67 k-points) on 16 vCPUs (AMD EPYC), summing to 73 s.", "Together these used 67 vCPU-minutes."]}}